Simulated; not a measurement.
{"series": "Core levels of the products of the adsorption of the hydrogen halides on bare Cu₂O(111)", "what_changes": "the halogen", "about": "These values are gathered from the members' own records, and the series may have further members that aren't given here. A pair of members is compared in the methods that have both. The methods disagree on it if two put it in opposite orders, each by more than any stated margin, and it's otherwise too close to tell if one is within that margin. Signs are counted likewise. A percentage is null where the mean size is within the margin. Agreement between methods doesn't show that they're right.", "quantities": [{"quantity": "shift of the named atom's line from the free molecule's, in eV", "methods_and_checks": ["Plane-wave PAW DFT in VASP 6.6.1, as the difference of total energies with and without a core hole, corrected on a surface for the hole's periodic images. Each functional takes the same structure, which r²SCAN+rVV10 in our DFT code relaxed, mostly from a learned potential's proposal. Each element's binding energies are tied to one measured line, so the functionals' agreement on their size shows little, and it's their changes between members that test them. The runs have a frozen core, and on our test molecules r²SCAN's 2p shifts of Al, Si, P and S were on average 6 to 7% larger than all-electron PySCF's, by up to 0.6 eV, and some metals' were off by as large a share or more. A small shift whose initial- and final-state parts nearly cancel can be off by a larger one. A member with unlike atoms of an element gives the sort that its note names. Unless the quantity names an element, that atom can be of another element from one member to the next, as the one that binds comes first. Outside metals each face has its own zero, its vacuum level, so a change of binding energy between faces includes that of their potentials, and spectra wouldn't show it as it stands. Members can differ in their site and coverage, and their own records have the known errors."], "members": [{"member": "HF", "note": "1s of F, bonded to Cu of the surface; counted from free HF's F bonded to H; its own record has a doubt; its sort is unchecked against measurements", "r²SCAN": -6.31, "HSE06": -6.47, "PBEsol": -6.18}, {"member": "HCl", "note": "2p3/2 of Cl, bonded to Cu of the surface; counted from free HCl's Cl bonded to H; its own record has a doubt; its sort is unchecked against measurements", "r²SCAN": -4.33, "HSE06": -4.4, "PBEsol": -4.22}, {"member": "HBr", "note": "3d5/2 of Br, bonded to Cu of the surface; counted from free HBr's Br bonded to H; its own record has a doubt; its sort is unchecked against measurements", "r²SCAN": -3.83, "HSE06": -3.89, "PBEsol": -3.73}], "agreement": {"margin": 0.1, "all methods": {"on_each_member's_sign": {"agree": 3, "disagree": 0}, "on_each_pair's_order": {"agree": 3, "disagree": 0}}, "HSE06 against r²SCAN": {"on_each_member's_sign": {"agree": 3, "disagree": 0}, "on_each_pair's_order": {"agree": 3, "disagree": 0}, "mean_difference": -0.0967, "mean_absolute_difference_as_percent_of_the_mean_size": 2.0, "mean_absolute_difference_in_changes_between_members_as_percent_of_their_mean_size": 4.0}, "PBEsol against r²SCAN": {"on_each_member's_sign": {"agree": 3, "disagree": 0}, "on_each_pair's_order": {"agree": 3, "disagree": 0}, "mean_difference": 0.113, "mean_absolute_difference_as_percent_of_the_mean_size": 2.3, "mean_absolute_difference_in_changes_between_members_as_percent_of_their_mean_size": 1.2}}}, {"quantity": "shift from the substrate's own line, of a surface atom that the species has changed, in eV", "methods_and_checks": ["Plane-wave PAW DFT in VASP 6.6.1, as the difference of total energies with and without a core hole, corrected on a surface for the hole's periodic images. Each functional takes the same structure, which r²SCAN+rVV10 in our DFT code relaxed, mostly from a learned potential's proposal. Each element's binding energies are tied to one measured line, so the functionals' agreement on their size shows little, and it's their changes between members that test them. The runs have a frozen core, and on our test molecules r²SCAN's 2p shifts of Al, Si, P and S were on average 6 to 7% larger than all-electron PySCF's, by up to 0.6 eV, and some metals' were off by as large a share or more. A small shift whose initial- and final-state parts nearly cancel can be off by a larger one. A member with unlike atoms of an element gives the sort that its note names. Unless the quantity names an element, that atom can be of another element from one member to the next, as the one that binds comes first. Outside metals each face has its own zero, its vacuum level, so a change of binding energy between faces includes that of their potentials, and spectra wouldn't show it as it stands. Members can differ in their site and coverage, and their own records have the known errors."], "members": [{"member": "HF", "note": "2p3/2 of surface Cu bonded to O, and to F of the species; its own record has a doubt; its sort is unchecked against measurements", "r²SCAN": -0.04, "HSE06": -0.07, "PBEsol": -0.02}, {"member": "HCl", "note": "2p3/2 of surface Cu bonded to O, and to Cl of the species; its own record has a doubt; its sort is unchecked against measurements", "r²SCAN": 0.23, "HSE06": 0.2, "PBEsol": 0.24}, {"member": "HBr", "note": "2p3/2 of surface Cu bonded to O, and to Br of the species; its own record has a doubt; its sort is unchecked against measurements", "r²SCAN": 0.22, "HSE06": 0.2, "PBEsol": 0.23}], "agreement": {"margin": 0.1, "all methods": {"on_each_member's_sign": {"agree": 2, "disagree": 0, "too_close_to_tell": 1}, "on_each_pair's_order": {"agree": 2, "disagree": 0, "too_close_to_tell": 1}}, "HSE06 against r²SCAN": {"on_each_member's_sign": {"agree": 2, "disagree": 0, "too_close_to_tell": 1}, "on_each_pair's_order": {"agree": 2, "disagree": 0, "too_close_to_tell": 1}, "mean_difference": -0.0267, "mean_absolute_difference_as_percent_of_the_mean_size": 16.3, "mean_absolute_difference_in_changes_between_members_as_percent_of_their_mean_size": 3.7}, "PBEsol against r²SCAN": {"on_each_member's_sign": {"agree": 2, "disagree": 0, "too_close_to_tell": 1}, "on_each_pair's_order": {"agree": 2, "disagree": 0, "too_close_to_tell": 1}, "mean_difference": 0.0133, "mean_absolute_difference_as_percent_of_the_mean_size": 8.2, "mean_absolute_difference_in_changes_between_members_as_percent_of_their_mean_size": 3.7}}}]}